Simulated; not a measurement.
{"formula": "AgCr2S4", "space_group": "P2/m", "property": "magnetic ground state among collinear orders", "method": {"name": "r²SCAN", "program": "dft", "known_error": "On metals of V to Ni other than oxides and halides in our tests, it told rightly whether a magnet has a net moment or is an antiferromagnet in 82 of 96, made strong magnets' net moments 14% too large on average, and gave moments to 13 of 22 that have no magnetic order. Its competing phases and elements may have used any of our builds. Put on one zero, their energies agreed within 0.13 meV per atom in nine of ten, but about one magnetic run in fifty ended in another state."}, "notes": ["The moments are spins alone, and a site's is that within a sphere whose radius is about 0.4 of its atom's shortest bond.", "A label such as Cr1 counts that element's sites, in the structure's order.", "The polarisation is averaged over about 0.1 eV.", "Moments that are too large can reverse the polarisation's sign, as they do in iron.", "In our tests r²SCAN made most magnetic metals' net moments too large, a few by over half. A weak moment can be several times too large, and even a large one may not be real.", "Without a U, r²SCAN can turn an insulating sulfide or selenide with moments into a metal, as r²SCAN did GaV₄S₈ in our tests, though most such metals had no gap in HSE06 either."], "caution": "Some of these results are doubtful; see the notes after them.", "values": {"magnetic_order": "ferromagnetic", "kind_of_order_is_decided_in_this_method": true, "net_moment_μB_per_formula_unit": 5.14, "magnetisation_T": 0.46, "site_moments_μB": {"Ag": -0.07, "Cr1": 2.69, "Cr2": 2.66, "S1": -0.15, "S2": -0.16}, "spin_polarisation_at_fermi_level_percent": 80, "list_of_orders": [{"order": "parallel spins", "energy_meV_per_magnetic_atom": 0}, {"order": "spins opposed in none of the Cr1–Cr2 pairs at 3.44 Å, none of the Cr1–Cr1 pairs at 3.48 Å and all at 6.30 Å", "energy_meV_per_magnetic_atom": 14.2}, {"order": "spins opposed in half of the Cr1–Cr2 pairs at 3.44 Å, none of the Cr1–Cr1 pairs at 3.48 Å and none at 6.30 Å", "energy_meV_per_magnetic_atom": 39}, {"order": "spins opposed in all of the Cr1–Cr2 pairs at 3.44 Å, none of the Cr1–Cr1 pairs at 3.48 Å and none at 6.30 Å", "energy_meV_per_magnetic_atom": 44}]}, "structure": {"cell": {"a": 5.944, "b": 3.475, "c": 6.305, "beta": 93.87}, "sites": [["Ag", "1a", 0, 0, 0], ["Cr", "1c", 0, 0, 0.5], ["Cr", "1h", 0.5, 0.5, 0.5], ["S", "2m", 0.323, 0, 0.2915], ["S", "2n", 0.1811, 0.5, 0.7144]], "relaxed_in": "r²SCAN", "starting_structure": "a calculated one from the Materials Project"}, "ground_state": {"method": "r²SCAN", "program": "dft", "energy_above_hull_meV_per_atom": 60}, "notes_on_the_results": {"notes": ["By their coarse meshes of k-points, the list's energies can be several meV off.", "Another structure of this formula, one from the Materials Project in space group Fd-3m, lies 55 meV per atom below the crystal.", "This is the lowest state found from 13 collinear starts. The list's distances and energies, per Cr, are from rougher runs with fewer k-points, on the structure relaxed from parallel spins. With the two compared states relaxed and with the full k-points, the best other state lies 15.1 meV per Cr higher. The list leaves out further states, from +39 up."]}}